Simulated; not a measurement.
{"formula": "VCr3Mn2", "space_group": "Cm", "property": "plasma frequency and Fermi velocity", "method": {"name": "r²SCAN", "program": "The DFT code and BoltzTraP2 26.3.1", "known_error": "In our tests on 28 metals, its plasma frequencies missed the measured ones by 13% in the median and were mostly too high, most of all in the magnets Fe and FeSn, at 1.7 and 2.6 times the measured."}, "notes": ["BoltzTraP2 interpolated the bands from 2508 irreducible k-points. The sums over the Fermi surface are at 300 K, without spin–orbit coupling. The plasma frequency is Drude's, unscreened. All electrons are taken to have one mean free path λ, which isn't calculated. Correlations that make electrons heavier are left out.", "These are the figures of the magnetic order that is given, and can change much with that order.", "The remaining notes are on the crystal's structure and ground state.", "r²SCAN puts the magnetic metals Cr, Fe and Co too low in energy beside many of their compounds, so one that has been made can seem unstable, most of all where that element is among its competing phases.", "r²SCAN can give a metal moments that are too large, or that the real one lacks, and can choose the wrong order.", "r²SCAN's large moments on Cr or Mn made several metals' volumes over 5% too large in our tests."], "structure": {"cell": {"a": 9.036, "b": 4.224, "c": 5.2, "beta": 125.55}, "sites": [["V", "2a", 0, 0, 0], ["Cr", "2a", 0.0007, 0, 0.5005], ["Cr", "2a", 0.3338, 0, 0.9974], ["Cr", "2a", 0.3327, 0, 0.4946], ["Mn", "2a", 0.6649, 0, 0.9997], ["Mn", "2a", 0.6685, 0, 0.5032]], "relaxed_in": "r²SCAN", "starting_structure": "a calculated one from the Alexandria database"}, "values": {"plasma_frequency_eV": 2.94, "rms_fermi_velocity_1e5_m_per_s": 2.4, "resistivity_times_mean_free_path_1e-16_ohm_m2": 14.9, "lowest_plasma_frequency_eV": 2.53, "highest_plasma_frequency_eV": 3.39, "resistivity_times_mean_free_path_along_best_axis_1e-16_ohm_m2": 12.3, "resistivity_times_mean_free_path_along_worst_axis_1e-16_ohm_m2": 18.7}, "ground_state": {"method": "r²SCAN", "program": "dft", "energy_above_hull_meV_per_atom": 71, "magnetic_order": "antiferromagnetic"}, "notes_on_the_results": {"notes": ["The plasma frequency is 3.39 eV along a, 2.84 along b and 2.53 normal to the ab plane, with a root mean square of 2.94. On their own k-mesh, these sums have 0.78 states per eV and atom at the Fermi level.", "The resistivity times λ is 12.3 × 10⁻¹⁶ Ω m² along a, 15.0 along b and 18.7 normal to the ab plane, with a harmonic mean of 14.9."]}, "run_times": {"this_property": ["r²SCAN single point with band energies, 12 runs (12 atoms, 540 k-points, spin-polarised): from 46 s (bands at 140 k-points) to 1.7 min (bands at 502 k-points) on 16 vCPUs, summing to 16 min.", "BoltzTraP2, band interpolation and Boltzmann transport, 4 runs (12 atoms, 16 bands): from 5 s (140 irreducible k-points) to 31 s (2,508 irreducible k-points) on 4 vCPUs (Intel Xeon), summing to 51 s.", "Together these used 4.2 vCPU-hours."]}}